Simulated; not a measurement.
{"formula": "Y2MgHfO6", "space_group": "P2_1/c", "property": "surface energy and band edges", "of": {"face": "(0 1 0)", "termination": "half a plane of O, with half a plane of O at 0.61 Å and YO at 1.38 Å beneath it as cut"}, "method": {"name": "r²SCAN on a slab, with HSE06 for the band edges that are marked so", "program": "dft", "known_error": "In our tests on ten faces, ionisation energies were on average 0.4 eV off in HSE06 and 0.8 in r²SCAN, and up to 1.1 and 1.7 too low (MgO), and seven faces' affinities 0.3 and 0.4 eV off on average, and up to 0.9 and 1.2; the surface energy is untested."}, "notes": ["The band edges are the crystal's own, and leave out the face's states in the gap.", "The cut isn't flat, but goes round some atoms.", "The cut breaks 18.8 Y–O (2.26 to 2.93 Å) and 9.4 Mg–O (2.08 Å) bonds per nm², for the two new faces together.", "The slab is bare and stoichiometric. A learned potential (PET-OMat) chose its cut and starting positions, from which r²SCAN relaxed it, with its middle held. A reconstruction may have been missed.", "The values leave out spin–orbit coupling.", "The remaining notes are on the crystal's structure and ground state.", "The gap in r²SCAN is typically 20 to 30% too narrow, by our tests."], "caution": "Some of these results are doubtful; see the notes after them.", "values": {"surface_energy_J_per_m2": 1.67, "ionisation_energy_eV": 7.35, "electron_affinity_eV": 2.03, "ionisation_energy_hse06_eV": 8.1, "electron_affinity_hse06_eV": 1.69, "gap_at_face_eV": 3.51, "filled_surface_states_above_valence_top_eV": 0.82, "empty_surface_states_below_conduction_bottom_eV": 0.99, "tensile_surface_stress_averaged_over_directions_N_per_m": 0.1, "outer_atoms_move_out_from_slab_middle_A": {"O": -0.16}}, "structure": {"cell": {"a": 5.397, "b": 5.677, "c": 9.487, "beta": 123.67}, "sites": [["Y", "4e", 0.225, 0.0629, 0.7466], ["Mg", "2a", 0, 0, 0], ["Hf", "2d", 0.5, 0, 0.5], ["O", "4e", 0.1295, 0.1941, 0.4373], ["O", "4e", 0.2372, 0.6985, 0.4295], ["O", "4e", 0.3808, 0.0547, 0.2526]], "relaxed_in": "r²SCAN", "starting_structure": "a guess, made by putting other elements into a known structure and scaling its cell", "slab": {"atoms": 60, "thickness_A": 17.0, "surface_cell": {"a": 5.4, "b": 7.9, "gamma": 91.0}}}, "ground_state": {"method": "r²SCAN", "program": "dft", "energy_above_hull_meV_per_atom": 37, "magnetic_order": "none"}, "notes_on_the_results": {"notes": ["The surface stress isn't converged with thickness: a thinner slab gives -0.5 N/m.", "Another cut of this face gives 1.52 J/m²."]}, "run_times": {"this_property": ["The learned potential PET-OMat, first guess at the structure, which DFT may not use (20 atoms): 14 s on 4 vCPUs (Intel Xeon).", "The learned potential PET-OMat, screening and relaxations of candidate slabs, 3 runs (at most 128 atoms): from 90 s (1 face) to 11 min (16 faces) on 16 vCPUs, summing to 14 min.", "r²SCAN relaxation in a fixed cell, 8 runs (cell with vacuum): from 18 s (40 atoms, 9 k-points, 6 steps) to 4.6 min (120 atoms, 6 k-points, 7 steps) on 16 vCPUs, summing to 8.5 min.", "r²SCAN single point, 9 runs (cell with vacuum): from 15 s (40 atoms, 12 k-points) to 48 s (120 atoms, 6 k-points) on 16 vCPUs, summing to 3.9 min.", "r²SCAN single point, 6 runs: from 27 s (20 atoms, 60 k-points) to 52 s (40 atoms, 6 k-points, cell with vacuum) on 4 vCPUs (Intel Xeon), summing to 4.0 min.", "r²SCAN single point with band energies, 4 runs (cell with vacuum): from 42 s (60 atoms, 12 k-points, bands at 22 k-points) to 4.8 min (60 atoms, 12 k-points, bands at 29 k-points) on 16 vCPUs, summing to 11 min.", "r²SCAN single point with band energies, 2 runs (20 atoms, bands at 1 k-point): 18 s (24 k-points) and 19 s (36 k-points) on 4 vCPUs (Intel Xeon).", "HSE06 single point with band energies (20 atoms, 24 k-points, bands at 2 k-points): 13 s on 16 vCPUs (AMD EPYC).", "HSE06 single point, 4 runs (cell with vacuum): from 55 s to 2.8 min (both of those: 40 atoms, 6 k-points) on 16 vCPUs, summing to 6.8 min.", "Together these used 12 vCPU-hours.", "These runs were for 4 cuts of its faces together."]}}